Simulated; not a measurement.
{"formula": "Ba4LaTiNb3O15", "space_group": "P3m1", "property": "Raman spectrum", "method": {"name": "harmonic modes at Γ, from force constants, Born charges and Raman tensors by perturbation theory in r²SCAN, with Placzek's formula for a powder's areas at 532 nm and 300 K, off resonance", "program": "The DFT code, with our own scripts for the modes, their symmetries and their areas", "known_error": "In our tests on 40 insulators, half of 110 measured Raman lines were met within 1.4%, and nine in ten within 7%; none of those crystals had an imaginary mode at Γ."}, "notes": ["Strongest means of largest area. Widths aren't calculated, and a narrow line may stand taller.", "A mode whose frequency is imaginary or zero has no Raman strength.", "Only a few kinds of bond are examined in naming a mode's motion, so it may also stretch others.", "Polar modes are given at their transverse frequencies, with only the Raman area that is scattered within about 15 cm⁻¹ of those. Their longitudinal and oblique waves scatter at other frequencies, and are left out of the lines, the total and the shares.", "A negative frequency is an imaginary one.", "The remaining notes are on the crystal's structure and ground state.", "In a wide-gap oxide of Ti, V, Nb, Ta, Mo or W, the gap in r²SCAN is typically 0 to 15% below the measured edge of absorption, by our tests."], "caution": "Some of these results are doubtful; see the notes after them.", "values": {"lines_allowed_by_symmetry": 41, "strongest_line_cm-1": null, "strongest_line_percent_of_area": null, "strongest_line_efficiency_1e-9_per_cm_per_sr": null, "total_efficiency_1e-9_per_cm_per_sr": null, "lines": [{"frequency_cm-1": -74, "symmetry": "E", "area_percent_of_strongest": null, "kinetic_energy_and_motion": "La 49%, O 48%"}, {"frequency_cm-1": 43, "symmetry": "E", "area_percent_of_strongest": null, "kinetic_energy_and_motion": "O 88%"}, {"frequency_cm-1": 78, "symmetry": "E", "area_percent_of_strongest": null, "kinetic_energy_and_motion": "Ba 67%"}, {"frequency_cm-1": 87, "symmetry": "A1", "area_percent_of_strongest": null, "kinetic_energy_and_motion": "Ba 61%, La 24%"}, {"frequency_cm-1": 92, "symmetry": "E", "area_percent_of_strongest": null, "kinetic_energy_and_motion": "Ba 65%, O 19%, Nb 15%"}, {"frequency_cm-1": 99, "symmetry": "A1", "area_percent_of_strongest": null, "kinetic_energy_and_motion": "Ba 77%, La 17%"}, {"frequency_cm-1": 105, "symmetry": "A1", "area_percent_of_strongest": null, "kinetic_energy_and_motion": "Ba 60%, La 36%"}, {"frequency_cm-1": 116, "symmetry": "E", "area_percent_of_strongest": null, "kinetic_energy_and_motion": "Ba 94%"}, {"frequency_cm-1": 118, "symmetry": "A1", "area_percent_of_strongest": null, "kinetic_energy_and_motion": "Ba 83%"}, {"frequency_cm-1": 122, "symmetry": "E", "area_percent_of_strongest": null, "kinetic_energy_and_motion": "Ba 67%, O 19%"}, {"frequency_cm-1": 141, "symmetry": "A1", "area_percent_of_strongest": null, "kinetic_energy_and_motion": "Ba 63%, Nb 20%"}, {"frequency_cm-1": 153, "symmetry": "E", "area_percent_of_strongest": null, "kinetic_energy_and_motion": "O 64%, Nb 17%"}, {"frequency_cm-1": 160, "symmetry": "E", "area_percent_of_strongest": null, "kinetic_energy_and_motion": "Ba 37%, Nb 37%, O 26%"}, {"frequency_cm-1": 171, "symmetry": "A1", "area_percent_of_strongest": null, "kinetic_energy_and_motion": "Nb 71%, O 22%"}, {"frequency_cm-1": 172, "symmetry": "E", "area_percent_of_strongest": null, "kinetic_energy_and_motion": "O 72%, Nb 20%"}, {"frequency_cm-1": 184, "symmetry": "E", "area_percent_of_strongest": null, "kinetic_energy_and_motion": "O 55%, Nb 19%, Ti 16%"}, {"frequency_cm-1": 224, "symmetry": "E", "area_percent_of_strongest": null, "kinetic_energy_and_motion": "O 78%, Nb 15%"}, {"frequency_cm-1": 234, "symmetry": "A1", "area_percent_of_strongest": null, "kinetic_energy_and_motion": "Nb 65%, O 22%"}, {"frequency_cm-1": 241, "symmetry": "E", "area_percent_of_strongest": null, "kinetic_energy_and_motion": "O 48%, Nb 42%"}, {"frequency_cm-1": 263, "symmetry": "E", "area_percent_of_strongest": null, "kinetic_energy_and_motion": "O 90%"}, {"frequency_cm-1": 302, "symmetry": "E", "area_percent_of_strongest": null, "kinetic_energy_and_motion": "O 89%"}, {"frequency_cm-1": 307, "symmetry": "A1", "area_percent_of_strongest": null, "kinetic_energy_and_motion": "O 62%, Nb 35%"}, {"frequency_cm-1": 320, "symmetry": "A1", "area_percent_of_strongest": null, "kinetic_energy_and_motion": "Ti 50%, Nb 29%, O 19%"}, {"frequency_cm-1": 340, "symmetry": "E", "area_percent_of_strongest": null, "kinetic_energy_and_motion": "Ti 39%, O 32%, Nb 29%"}, {"frequency_cm-1": 356, "symmetry": "E", "area_percent_of_strongest": null, "kinetic_energy_and_motion": "O 95%"}, {"frequency_cm-1": 390, "symmetry": "E", "area_percent_of_strongest": null, "kinetic_energy_and_motion": "O 90%"}, {"frequency_cm-1": 416, "symmetry": "A1", "area_percent_of_strongest": null, "kinetic_energy_and_motion": "O 98%"}, {"frequency_cm-1": 419, "symmetry": "E", "area_percent_of_strongest": null, "kinetic_energy_and_motion": "O 99%"}, {"frequency_cm-1": 426, "symmetry": "A1", "area_percent_of_strongest": null, "kinetic_energy_and_motion": "O 91%"}, {"frequency_cm-1": 442, "symmetry": "A1", "area_percent_of_strongest": null, "kinetic_energy_and_motion": "O 85%"}, {"frequency_cm-1": 448, "symmetry": "A1", "area_percent_of_strongest": null, "kinetic_energy_and_motion": "O 83%"}, {"frequency_cm-1": 485, "symmetry": "E", "area_percent_of_strongest": null, "kinetic_energy_and_motion": "O 90%; stretches Nb–O and Ti–O"}, {"frequency_cm-1": 521, "symmetry": "E", "area_percent_of_strongest": null, "kinetic_energy_and_motion": "O 99%; stretches Nb–O and Ti–O"}, {"frequency_cm-1": 534, "symmetry": "E", "area_percent_of_strongest": null, "kinetic_energy_and_motion": "O 96%; stretches Nb–O"}, {"frequency_cm-1": 552, "symmetry": "A1", "area_percent_of_strongest": null, "kinetic_energy_and_motion": "O 92%; stretches Nb–O and Ti–O"}, {"frequency_cm-1": 646, "symmetry": "E", "area_percent_of_strongest": null, "kinetic_energy_and_motion": "O 84%, Nb 15%; stretches Nb–O"}, {"frequency_cm-1": 689, "symmetry": "E", "area_percent_of_strongest": null, "kinetic_energy_and_motion": "O 84%, Nb 16%; stretches Nb–O"}, {"frequency_cm-1": 739, "symmetry": "A1", "area_percent_of_strongest": null, "kinetic_energy_and_motion": "O 91%; stretches Nb–O"}, {"frequency_cm-1": 776, "symmetry": "A1", "area_percent_of_strongest": null, "kinetic_energy_and_motion": "O 97%; stretches Nb–O"}, {"frequency_cm-1": 820, "symmetry": "A1", "area_percent_of_strongest": null, "kinetic_energy_and_motion": "O 97%; stretches Nb–O"}, {"frequency_cm-1": 853, "symmetry": "A1", "area_percent_of_strongest": null, "kinetic_energy_and_motion": "O 95%; stretches Nb–O"}], "optical_modes_by_where_symmetry_allows_them": {"Raman and infrared": "18A1 + 23E", "neither Raman nor infrared": "5A2"}, "mean_electronic_permittivity": 4.91}, "structure": {"cell": {"a": 5.74, "c": 11.68}, "sites": [["Ba", "1a", 0, 0, 0], ["Ba", "1a", 0, 0, 0.3691], ["Ba", "1b", "1/3", "2/3", 0.1486], ["Ba", "1c", "2/3", "1/3", 0.5771], ["La", "1b", "1/3", "2/3", 0.7879], ["Ti", "1a", 0, 0, 0.6806], ["Nb", "1b", "1/3", "2/3", 0.4761], ["Nb", "1c", "2/3", "1/3", 0.259], ["Nb", "1c", "2/3", "1/3", 0.8844], ["O", "3d", 0.1695, 0.8305, 0.5827], ["O", "3d", 0.4967, 0.5033, 0.9532], ["O", "3d", 0.4977, 0.5023, 0.3844], ["O", "3d", 0.8311, 0.1689, 0.1858], ["O", "3d", 0.8359, 0.1641, 0.7691]], "relaxed_in": "r²SCAN", "starting_structure": "a calculated one from the Materials Project"}, "ground_state": {"method": "r²SCAN", "program": "dft", "energy_above_hull_meV_per_atom": 15, "magnetic_order": "none"}, "notes_on_the_results": {"notes": ["Its lines under 50 cm⁻¹ aren't counted among the strongest, in the shares or in the efficiencies. They lie close to the laser's own line, and their areas go nearly as the inverse square of an unsure frequency. As calculated, and in percent of the strongest line above 50 cm⁻¹, the area is 42 at 43 cm⁻¹.", "By the unsettled areas, the line of largest area above 50 cm⁻¹, at 739 cm⁻¹ and of symmetry A1, has an efficiency of 364 × 10⁻⁹ per cm and steradian, and 26% of the area of all the transverse lines above 50 cm⁻¹. Together, they have 1418 × 10⁻⁹ per cm and steradian.", "The line at 302 cm⁻¹ is 78% as strong as the strongest, so the calculation's error could make them change places.", "No strongest line or area counts as a value, since the structure is unstable as calculated.", "In the vibration at 739 cm⁻¹, with the largest move of an atom taken as 0.1 Å, the first-order changes of length include −0.08 to +0.11 Å for Nb–O (1.84 to 2.16 Å long, and changing most at 2.16), −0.11 to −0.04 Å for Ti–O (1.93 to 2.04 Å long, and changing most at 1.93) and −0.01 to +0.05 Å for Ba–O (2.72 to 3.20 Å long, and changing most at 2.80).", "For the three strongest lines above 50 cm⁻¹ by the unsettled areas, the sites with at least 15% of the kinetic energy are: O5 (43%) and O3 (22%) in the A1 line at 739 cm⁻¹; O4 (37%), O3 (23%) and O2 (21%) in the E line at 302 cm⁻¹; Ba3 (40%), La (36%) and Ba1 (17%) in the A1 line at 105 cm⁻¹. An element's sites are numbered in the structure's order.", "An imaginary frequency means that in r²SCAN the crystal would distort along that vibration. Moving the atoms along the vibration at 97i cm⁻¹ would lower the space group to P3.", "An imaginary mode, A2 at 97i cm⁻¹, isn't Raman-active, and so isn't among the lines.", "Its harmonic spectrum, by frozen waves, has a mode of 99i cm⁻¹ at A, so the crystal may distort at 0 K, and all of this is for the undistorted structure.", "The remaining notes are on the crystal's structure and ground state.", "Learned potentials relaxed some other structures of this formula and put them higher, and DFT didn't calculate them, so one may still be lower."]}, "run_times": {"this_property": ["r²SCAN DFPT Γ-point phonons, permittivity and Born charges with their ground state (24 atoms, 36 k-points, further k-points of its own for the field's response): 1.8 min on 16 vCPUs (Intel Xeon).", "r²SCAN DFPT Raman tensors and χ⁽²⁾ with their ground state (24 atoms, 18 k-points, 32-point k-mesh for the density and further k-points of its own for the field's response): 5.2 min on 16 vCPUs (Intel Xeon).", "Together these used 1.9 vCPU-hours."]}}